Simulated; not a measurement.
{"formula": "GaAl4P5", "space_group": "Imm2", "property": "point defect", "of": {"defect": "Al on Ga's site"}, "method": {"name": "HSE06 supercell at one k-point, with the atoms held where r²SCAN left them after a search in PBEsol, and corrected for its size", "program": "VASP 6.6.1, with our DFT code for the band gap and the permittivities, and pydefect 0.10.1 for the correction", "known_error": "This sort of defect wasn't checked systematically, but donors' levels deeper than 0.1 eV were 0.3 eV from measured ones on average, and anion vacancies' 0.5 eV."}, "notes": ["VASP then ran HSE06 on one of the defect's structures and on the perfect cell, with the atoms held. Those are the states that were stable in r²SCAN or might become so, and the hybrid hasn't tested any other charge. The valence-band top is the perfect cell's highest level, moved by r²SCAN's step from its k-point to the true top, and the gap of 2.3 eV is HSE06's by our DFT code.", "An electron that might trap itself beside it wasn't sought. Only the nearest neighbours are listed, so longer bonds may be left out.", "The remaining notes are on the crystal's structure and ground state.", "The gap in r²SCAN is typically 20 to 30% too narrow, by our tests."], "values": {"host_band_gap_eV": 2.27, "stable_charges": [0], "transition_levels": []}, "structure": {"cell": {"a": 3.873, "b": 19.354, "c": 5.471}, "sites": [["Ga", "2a", 0, 0, 0], ["Al", "4d", 0, 0.1998, 0.0002], ["Al", "4d", 0, 0.4002, 0], ["P", "2b", 0, 0.5, 0.7497], ["P", "4d", 0, 0.0999, 0.7497], ["P", "4d", 0, 0.3, 0.7502]], "relaxed_in": "r²SCAN", "starting_structure": "a guess, made by putting other elements into another crystal's structure, and relaxing or resizing it with learned potentials"}, "ground_state": {"method": "r²SCAN", "program": "our DFT code", "energy_above_hull_meV_per_atom": 2, "magnetic_order": "none"}, "notes_on_the_results": {"notes": ["Charges from +2 to −2 were calculated, in a supercell of 50 atoms whose images lie 9.5 Å apart. There, at one mean-value k-point, away from Γ, VASP relaxed 13 defect structures with PBEsol, and then, with r²SCAN, the best at each charge that the defect held. A relaxation stops, often at its first step in the second functional, once it is predicted to gain under 4 meV more in the first or 8 meV in the second, and that gain is counted. One that runs out of steps may have up to 50 meV left. The size correction (after Kumagai and Oba) uses a static permittivity of 9.9.", "The defect is neutral at every Fermi level, with no level found in the gap. No positive state was found to be stable in the gap. No negative state was found to be stable in the gap.", "Counting from the valence-band top, the study from r²SCAN's energies, in the same gap, has no level in the gap.", "At a charge of 0, it has 4 P at 2.36 Å, where Ga had 4 P at 2.37 Å."]}, "run_times": {"this_property": ["Our DFT code, r²SCAN single point (10 atoms, 48 k-points): 7 s on 4 vCPUs (AMD EPYC).", "Our DFT code, HSE06 single point with band energies (10 atoms, 64 k-points, bands at 2 k-points): 63 s on 16 vCPUs (AMD EPYC).", "Our DFT code, r²SCAN single point with band energies (10 atoms, 144 k-points, bands at 4 k-points): 11 s on 4 vCPUs (AMD EPYC).", "Our DFT code, r²SCAN DFPT Γ-point phonons, permittivity and Born charges with their ground state (10 atoms, 80 k-points, further k-points of its own for the field's response): 35 s on 16 vCPUs (AMD EPYC).", "pydefect, finite-size charge corrections, 13 runs: 2 to 3 s each on 4 vCPUs (Intel Xeon), summing to 27 s.", "Its runs, timed or not, include those on the perfect crystal, and the semilocal search for the defect's structures."]}}